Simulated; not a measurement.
{"formula": "Sr2Pd2GaAl", "space_group": "Ibam", "property": "electric field gradients and quadrupole couplings", "method": {"name": "r²SCAN", "program": "our DFT code", "known_error": "In our tests on 74 crystals, 83 quadrupole couplings of various elements lay typically 10% from the measured ones, and within 25% four times in five, though small ones can be far off."}, "notes": ["The gradients are for atoms at rest. Vzz is the tensor's principal value of largest size. A coupling is the size of eQVzz/h, for the isotope's tabulated quadrupole moment Q (Stone, IAEA, INDC(NDS)-0833, 2021).", "The gradient at Pd is what is left of large parts that cancel. In our repeats of gradients over 0.3 × 10²¹ V/m² that passed our other checks, our DFT code's and VASP's sizes differed by over a quarter at 3 of 36 sites of Pd and 12 of 55 of Pt."], "caution": "Some of these results are doubtful; see the notes after them.", "structure": {"cell": {"a": 6.252, "b": 14.788, "c": 6.268}, "sites": [["Sr", "8j", 0.2447, 0.1677, 0], ["Pd", "8j", 0.2439, 0.4122, 0], ["Ga", "4a", 0, 0, 0.25], ["Al", "4b", 0.5, 0, 0.25]], "relaxed_in": "r²SCAN", "starting_structure": "a calculated one from the Alexandria database"}, "values": {"sites": {"Sr": {"Vzz_1e21_V_per_m2": 1.84, "asymmetry": 0.05, "isotope": "87Sr", "quadrupole_coupling_size_MHz": 13.5, "highest_NQR_line_MHz": 2.26}, "Pd": {"Vzz_1e21_V_per_m2": 1.08, "asymmetry": 0.2, "isotope": "105Pd", "quadrupole_coupling_size_MHz": 17.3, "highest_NQR_line_MHz": 5.14}, "Ga": {"Vzz_1e21_V_per_m2": -2.39, "asymmetry": 0.89, "isotope": "69Ga", "quadrupole_coupling_size_MHz": 9.87, "highest_NQR_line_MHz": 5.55}, "Al": {"Vzz_1e21_V_per_m2": 0.71, "asymmetry": 0.79, "Vzz_axis": "along a", "isotope": "27Al", "quadrupole_coupling_size_MHz": 2.53, "highest_NQR_line_MHz": 0.693}}}, "ground_state": {"method": "r²SCAN", "program": "our DFT code", "energy_above_hull_meV_per_atom": 72, "magnetic_order": "none"}, "notes_on_the_results": {"notes": ["By Löwdin's projections, Al's p orbital along the axis of Vzz holds 0.64 electrons, and the two across it 0.74 each on average. These counts move charge from anions to cations, so they compare only between sites with like neighbours, and to about 0.03 electron. In our tests an imbalance of under 0.2 electron followed the gradient poorly.", "At Sr, Pd and Ga, a coarser mesh of k-points may change the gradient by up to a quarter, or by 0.04 × 10²¹ V/m² where it is small.", "Where the asymmetry is near 1, Vzz's sign and axis say little."]}, "run_times": {"this_property": ["Our DFT code, r²SCAN single point with electric field gradients, 2 runs (12 atoms): 12 s (320 k-points) and 16 s (600 k-points) on 16 vCPUs (AMD EPYC).", "Our DFT code, r²SCAN single point (12 atoms, 320 k-points): 16 s on 16 vCPUs (AMD EPYC).", "Together these used 12 vCPU-minutes."]}}